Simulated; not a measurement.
{"series": "Ions by the loss of PMe3 from Ni(CO)ₙ(PMe3), in the gas", "what_changes": "the number of CO ligands, n", "about": "These values are gathered from the members' own records, and the series may have further members that aren't given here. A pair of members is compared in the methods that have both. The methods disagree on it if two put it in opposite orders, each by more than any stated margin, and it's otherwise too close to tell if one is within that margin. Signs are counted likewise. A percentage is null where the mean size is within the margin. Agreement between methods doesn't show that they're right.", "quantities": [{"quantity": "the threshold at 0 K of dissociative ionisation, in eV", "methods_and_checks": ["A threshold is the least energy that an electron has to bring for the parts at rest, with no barrier or resonance calculated, and a negative one means that the step gives out energy. Single points in PySCF, in a triple-zeta basis with diffuse functions (quadruple zeta for CCSD(T)), on ωB97X-D3(BJ) structures, with a shared spin–orbit shift and, unless the value is vertical, zero-point energy. A member may never have been made. Each ion has the lowest form that any start reached. Other isomers weren't searched for, and may lie lower. The check that follows covers only the members that are marked as within it. On 16 measured thresholds of dissociative ionisation (of halomethanes, three hydrides and three carbonyls), ωB97M-V is off by a mean of 0.25 eV (2.1%), which passes the limit of 3% that was set beforehand, as do its trends."], "members": [{"member": "e⁻ + Ni(PMe3) → Ni⁺ + PMe3 + 2 e⁻", "note": "ωB97M-V is 0.78 eV from CCSD(T) for this value, so the main value is unsure. CCSD(T) is unsure, since its triples move it by 1.21 eV for this value. Its own record has more doubts.", "ωB97M-V": 8.59, "PBE0-D3(BJ)": 8.89, "r²SCAN-D4": 9.86, "B2GP-PLYP-D3(BJ)": 10.0, "CCSD(T)": 9.37}, {"member": "e⁻ + Ni(CO)(PMe3) → Ni(CO)⁺ + PMe3 + 2 e⁻", "note": "ωB97M-V is 0.93 eV from CCSD(T) for this value, so the main value is unsure. CCSD(T) is unsure, since its triples move it by 1.33 eV for this value. Its own record has more doubts.", "ωB97M-V": 8.92, "PBE0-D3(BJ)": 9.29, "r²SCAN-D4": 10.18, "B2GP-PLYP-D3(BJ)": 10.86, "CCSD(T)": 9.85}, {"member": "e⁻ + Ni(CO)2(PMe3) → Ni(CO)2⁺ + PMe3 + 2 e⁻", "note": "ωB97M-V lies 0.42 eV outside the other functionals' range for this value, so the main value is unsure. In smaller compounds of transition metals where it did so, CCSD(T) usually lay towards the others. The double hybrid lies 0.84 eV outside the other functionals' range for this value. Either side may be wrong, as where one determinant describes a species badly.", "ωB97M-V": 8.69, "PBE0-D3(BJ)": 9.11, "r²SCAN-D4": 10.08, "B2GP-PLYP-D3(BJ)": 10.92}, {"member": "e⁻ + Ni(CO)3(PMe3) → Ni(CO)3⁺ + PMe3 + 2 e⁻", "note": "ωB97M-V lies 0.44 eV outside the other functionals' range for this value, so the main value is unsure. In smaller compounds of transition metals where it did so, CCSD(T) usually lay towards the others. The double hybrid lies 1.30 eV outside the other functionals' range for this value. Either side may be wrong, as where one determinant describes a species badly.", "ωB97M-V": 8.87, "PBE0-D3(BJ)": 9.31, "r²SCAN-D4": 10.3, "B2GP-PLYP-D3(BJ)": 11.6}], "agreement": {"margin": 0.05, "all methods": {"on_each_member's_sign": {"agree": 4, "disagree": 0}, "on_each_pair's_order": {"agree": 4, "disagree": 1, "too_close_to_tell": 1}}, "PBE0-D3(BJ) against ωB97M-V": {"on_each_member's_sign": {"agree": 4, "disagree": 0}, "on_each_pair's_order": {"agree": 5, "disagree": 0, "too_close_to_tell": 1}, "mean_difference": 0.383, "mean_absolute_difference_as_percent_of_the_mean_size": 4.4, "mean_absolute_difference_in_changes_between_members_as_percent_of_their_mean_size": 40.2}, "r²SCAN-D4 against ωB97M-V": {"on_each_member's_sign": {"agree": 4, "disagree": 0}, "on_each_pair's_order": {"agree": 5, "disagree": 0, "too_close_to_tell": 1}, "mean_difference": 1.34, "mean_absolute_difference_as_percent_of_the_mean_size": 15.3, "mean_absolute_difference_in_changes_between_members_as_percent_of_their_mean_size": 53.8}, "B2GP-PLYP-D3(BJ) against ωB97M-V": {"on_each_member's_sign": {"agree": 4, "disagree": 0}, "on_each_pair's_order": {"agree": 4, "disagree": 1, "too_close_to_tell": 1}, "mean_difference": 2.08, "mean_absolute_difference_as_percent_of_the_mean_size": 23.7, "mean_absolute_difference_in_changes_between_members_as_percent_of_their_mean_size": 363.2}, "CCSD(T) against ωB97M-V": {"on_each_member's_sign": {"agree": 2, "disagree": 0}, "on_each_pair's_order": {"agree": 1, "disagree": 0}, "mean_difference": 0.855, "mean_absolute_difference_as_percent_of_the_mean_size": 9.8, "mean_absolute_difference_in_changes_between_members_as_percent_of_their_mean_size": 45.5}}}, {"quantity": "the threshold at 0 K of dissociative attachment, with the electron on what remains, in eV", "methods_and_checks": ["A threshold is the least energy that an electron has to bring for the parts at rest, with no barrier or resonance calculated, and a negative one means that the step gives out energy. Single points in PySCF, in a triple-zeta basis with diffuse functions (quadruple zeta for CCSD(T)), on ωB97X-D3(BJ) structures, with a shared spin–orbit shift and, unless the value is vertical, zero-point energy. A member may never have been made. Each ion has the lowest form that any start reached. Other isomers weren't searched for, and may lie lower. Thresholds of attachment aren't checked against measurements."], "members": [{"member": "e⁻ + Ni(PMe3) → Ni⁻ + PMe3", "note": "ωB97M-V is 0.58 eV from CCSD(T) for this value, so the main value is unsure. CCSD(T) is unsure, since its triples move it by 0.76 eV for this value. Its own record has more doubts.", "ωB97M-V": 0.02, "PBE0-D3(BJ)": 0.05, "r²SCAN-D4": 0.6, "B2GP-PLYP-D3(BJ)": 1.35, "CCSD(T)": 0.6}, {"member": "e⁻ + Ni(CO)(PMe3) → Ni(CO)⁻ + PMe3", "ωB97M-V": 1.43, "PBE0-D3(BJ)": 1.35, "r²SCAN-D4": 1.28, "B2GP-PLYP-D3(BJ)": 1.5, "CCSD(T)": 1.35}, {"member": "e⁻ + Ni(CO)2(PMe3) → Ni(CO)2⁻ + PMe3", "note": "The double hybrid lies 2.22 eV outside the other functionals' range for this value. Either side may be wrong, as where one determinant describes a species badly. In the reference determinant of B2GP-PLYP-D3(BJ), Ni(CO)2⁻ is a mixture of spins (⟨S²⟩ is 1.35, against 0.75 for a pure doublet), which makes B2GP-PLYP-D3(BJ) less sure.", "ωB97M-V": 1.01, "PBE0-D3(BJ)": 0.93, "r²SCAN-D4": 0.99, "B2GP-PLYP-D3(BJ)": 3.23}, {"member": "e⁻ + Ni(CO)3(PMe3) → Ni(CO)3⁻ + PMe3", "note": "The double hybrid lies 0.74 eV outside the other functionals' range for this value. Either side may be wrong, as where one determinant describes a species badly. In the reference determinant of B2GP-PLYP-D3(BJ), Ni(CO)3⁻ is a mixture of spins (⟨S²⟩ is 0.99, against 0.75 for a pure doublet), which makes B2GP-PLYP-D3(BJ) less sure.", "ωB97M-V": 0.42, "PBE0-D3(BJ)": 0.26, "r²SCAN-D4": 0.18, "B2GP-PLYP-D3(BJ)": 1.15}], "agreement": {"margin": 0.05, "all methods": {"on_each_member's_sign": {"agree": 3, "disagree": 0, "too_close_to_tell": 1}, "on_each_pair's_order": {"agree": 4, "disagree": 2}}, "PBE0-D3(BJ) against ωB97M-V": {"on_each_member's_sign": {"agree": 3, "disagree": 0, "too_close_to_tell": 1}, "on_each_pair's_order": {"agree": 6, "disagree": 0}, "mean_difference": -0.0725, "mean_absolute_difference_as_percent_of_the_mean_size": 12.2, "mean_absolute_difference_in_changes_between_members_as_percent_of_their_mean_size": 11.8}, "r²SCAN-D4 against ωB97M-V": {"on_each_member's_sign": {"agree": 3, "disagree": 0, "too_close_to_tell": 1}, "on_each_pair's_order": {"agree": 5, "disagree": 1}, "mean_difference": 0.0425, "mean_absolute_difference_as_percent_of_the_mean_size": 34.4, "mean_absolute_difference_in_changes_between_members_as_percent_of_their_mean_size": 53.7}, "B2GP-PLYP-D3(BJ) against ωB97M-V": {"on_each_member's_sign": {"agree": 3, "disagree": 0, "too_close_to_tell": 1}, "on_each_pair's_order": {"agree": 4, "disagree": 2}, "mean_difference": 1.09, "mean_absolute_difference_as_percent_of_the_mean_size": 151.0, "mean_absolute_difference_in_changes_between_members_as_percent_of_their_mean_size": 146.3}, "CCSD(T) against ωB97M-V": {"on_each_member's_sign": {"agree": 1, "disagree": 0, "too_close_to_tell": 1}, "on_each_pair's_order": {"agree": 1, "disagree": 0}, "mean_difference": 0.25, "mean_absolute_difference_as_percent_of_the_mean_size": 45.5, "mean_absolute_difference_in_changes_between_members_as_percent_of_their_mean_size": 46.8}}}]}